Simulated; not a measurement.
{"formula": "Mn6O7F5", "space_group": "P1", "property": "orbital make-up of the electronic states", "method": {"name": "r²SCAN+U (U = 1.7 eV on Mn), with Löwdin's projections of the states", "program": "our DFT code", "known_error": "In our tests on eleven compounds of Cr to Ni, VASP's U, which acts on other orbitals than our DFT code's, gave the d states 1 to 9 points more of the valence edge, in one made the lowest empty state another band's, and moved the d states' centre up by up to 0.4 eV and the anion's p down by up to 0.6 in the five where those were compared, while another choice of orbitals often changes a share by 10 to 60% of itself."}, "notes": ["Our DFT code projects the states on free atoms' orbitals, made orthogonal by Löwdin's method, and our own script averages over energy, so counts and shares are approximate.", "A shell's centre is the mean energy of the middle 80% of its filled states, over all its element's atoms, and its marks are the means around their 10% and 90% points. Its count includes its share of the bonds, so a formally empty shell has one too.", "What a shell has below the lowest energy that is counted, as in the 2s bands of N, O and F, is left out, so its count can be short.", "Energies are from the valence-band top, and states are counted down to −12 eV. A shell may have gaps between its marks, so its centre is a mean and needn't be a level. Weight in a distant band can pull a mark far out, and the centre too.", "The U lowers the filled states of the shell that it acts on and raises the empty ones, so these figures depend on its size.", "The shares of the highest filled and the lowest empty state are means over any states that are degenerate with them. Those within 0.3 eV can differ, since a flatter band nearby can outweigh that state.", "The rest of the states lies in shells that aren't named, such as most elements' outer s, or in no orbital, as between the atoms. Most metals' empty p shells aren't projected on, so their neighbours' counts and shares take in part of that weight.", "The remaining notes are on the crystal's structure and ground state.", "In our tests on oxides, the gap in r²SCAN with a U missed measured ones by 0.5 eV on average, and was about as often too wide as too narrow.", "r²SCAN+U can choose the wrong magnetic order, or give one to a crystal that really has none."], "caution": "The crystal's structure or ground state is in some doubt; see the notes after the results.", "values": {"filled_shells": {"Mn 3d": {"electrons_per_atom": 4.8, "centre_eV": -4.12, "lower_mark_eV": -6.6, "upper_mark_eV": -1.4}, "O 2p": {"electrons_per_atom": 5.0, "centre_eV": -3.55, "lower_mark_eV": -6.2, "upper_mark_eV": -1.2}, "F 2p": {"electrons_per_atom": 5.7, "centre_eV": -5.49, "lower_mark_eV": -7.2, "upper_mark_eV": -3.3}}, "shares_within_0.3_eV_of_the_valence_band_top_percent": {"Mn 3d": 49, "O 2p": 31, "F 2p": 16, "the rest": 4}, "shares_within_0.3_eV_of_the_conduction_band_bottom_percent": {"Mn 3d": 56, "O 2p": 29, "F 2p": 7, "the rest": 7}, "shares_of_the_highest_filled_state_percent": {"Mn 3d": 48, "O 2p": 29, "F 2p": 19, "the rest": 3}, "shares_of_the_lowest_empty_state_percent": {"Mn 3d": 57, "O 2p": 27, "F 2p": 8, "the rest": 7}, "other_spins_edge_below_the_valence_band_top_eV": 1.18, "other_spins_edge_above_the_conduction_band_bottom_eV": 2.01, "top_and_bottom_have_opposite_spins": false}, "structure": {"cell": {"a": 5.435, "b": 5.471, "c": 7.2, "alpha": 74.59, "beta": 73.06, "gamma": 71.14}, "sites": [["Mn", "1a", 0, 0, 0], ["Mn", "1a", -0.0011, 0.9429, 0.5059], ["Mn", "1a", 0.2931, 0.2931, 0.6657], ["Mn", "1a", 0.368, 0.3156, 0.1905], ["Mn", "1a", 0.635, 0.672, 0.3372], ["Mn", "1a", 0.6464, 0.6483, 0.8263], ["O", "1a", 0.2173, 0.1765, 0.4795], ["O", "1a", 0.29, 0.6361, 0.5061], ["O", "1a", 0.3427, 0.9559, 0.8321], ["O", "1a", 0.5692, 0.5587, 0.1244], ["O", "1a", 0.6626, 0.0256, 0.1706], ["O", "1a", 0.7545, 0.7377, 0.5407], ["O", "1a", 0.9558, 0.3506, 0.8246], ["F", "1a", 0.0452, 0.6094, 0.177], ["F", "1a", 0.1314, 0.0895, 0.1941], ["F", "1a", 0.4088, 0.4004, 0.8618], ["F", "1a", 0.6804, 0.2488, 0.5128], ["F", "1a", 0.888, 0.8762, 0.8148]], "relaxed_in": "r²SCAN+U (U = 1.7 eV on Mn)", "starting_structure": "a calculated one from the Materials Project"}, "ground_state": {"method": "r²SCAN+U", "program": "our DFT code", "energy_above_hull_meV_per_atom": 54, "magnetic_order": "ferromagnetic"}, "notes_on_the_results": {"notes": ["The remaining notes are on the crystal's structure and ground state.", "Another structure of this formula, one from the Materials Project in space group Cm, lies 27 meV per atom below the crystal.", "The electrons with a U may settle in several states, and this is the lowest that a search found in this cell."]}, "run_times": {"this_property": ["Our DFT code, r²SCAN+U single point with density of states (18 atoms, 180 k-points, 968-point k-mesh for the density of states, spin-polarised): 2.3 min on 16 vCPUs (AMD EPYC)."]}}